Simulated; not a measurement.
{"formula": "MgB2O4", "space_group": "Pbcn", "property": "effective masses", "method": {"name": "r²SCAN without spin–orbit coupling or phonons, as the bare bands' conductivity masses, averaged over each edge's carriers at 300 K", "program": "The DFT code and BoltzTraP2 26.3.1", "known_error": "We have no test on bands as narrow as its holes', whose masses depend strongly on the functional, and whose real carriers often hop as small polarons, while in our tests the electrons' masses of 12 semiconductors were 8% off HSE06's."}, "notes": ["A carrier's mass is the harmonic mean over directions.", "The distance to the next band is the least at one k-point, among the states within 0.1 eV of the edge.", "Coordinates of k are in the reciprocal axes of the conventional cell.", "The remaining notes are on the crystal's structure and ground state.", "The gap in r²SCAN is typically 20 to 30% too narrow, by our tests."], "caution": "The crystal's structure or ground state is in some doubt; see the notes after the results.", "structure": {"cell": {"a": 11.12, "b": 4.31, "c": 5.671}, "sites": [["Mg", "4c", 0, 0.1254, 0.25], ["B", "8d", 0.1915, 0.3235, 0.5919], ["O", "8d", 0.0828, 0.2071, 0.5552], ["O", "8d", 0.2043, 0.3546, 0.1149]], "relaxed_in": "r²SCAN", "starting_structure": "a guess, made by putting other elements into another crystal's structure, and relaxing or resizing it with learned potentials"}, "values": {"electron_mass_mₑ": 0.5, "electron_masses_by_direction_mₑ": {"along c": 0.4, "along b": 0.57, "along a": 0.57}, "electron_density_of_states_mass_mₑ": 0.5, "effective_density_of_conduction_states_at_300_K_per_cm3": 8.9e+18, "conduction_bottom_at": "Γ", "distance_to_the_next_conduction_band_eV": 0.85, "hole_mass_mₑ": 4.2, "hole_masses_by_direction_mₑ": {"along b": 2.2, "along a": 6.8, "along c": 7.8}, "hole_density_of_states_mass_mₑ": 5.9, "effective_density_of_valence_states_at_300_K_per_cm3": 3.6e+20, "valence_top_at": "near k = (0, 0.44, 0)", "distance_to_the_next_valence_band_eV": 0.0}, "ground_state": {"method": "r²SCAN", "program": "dft", "energy_above_hull_meV_per_atom": 69, "magnetic_order": "none"}, "notes_on_the_results": {"notes": ["The remaining notes are on the crystal's structure and ground state.", "Another structure of this formula, one from OQMD in space group C2/c, lies 36 meV per atom below the crystal."]}, "run_times": {"this_property": ["r²SCAN single point with band energies, 5 runs (28 atoms, 32 k-points): from 8 s (bands at 46 k-points) to 20 s (bands at 236 k-points) on 16 vCPUs (AMD EPYC), summing to 81 s.", "r²SCAN single point with band energies, 2 runs (28 atoms, 32 k-points): 10 s (bands at 1 k-point) and 14 s (bands at 13 k-points) on 4 vCPUs (AMD EPYC).", "BoltzTraP2, band interpolation and Boltzmann transport (28 atoms, 6 bands, 509 irreducible k-points): 14 s on 4 vCPUs (AMD EPYC).", "Together these used 24 vCPU-minutes."]}}